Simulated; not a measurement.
{"material": "CuAu(101) on Ti-ended PbTiO₃(100) (tetragonal perovskite structure)", "family": "metal films on oxides and halides", "design": {"metal": "CuAu(101)", "substrate": "PbTiO3(100):Ti"}, "interface": "CuAu(101) on Ti-ended PbTiO₃(100) (tetragonal perovskite structure)", "metal_structure": "L1₀", "model": "A clean film on a clean face, at 0 K. It is strained to a common cell with at least six of its atoms to a layer, and never to a smaller one or a multiple of that, even where the two lattices match, so it usually meets the face at many different sites. The work of adhesion is the work to part them, or twice the metal's surface energy if that is less. The contact angle follows from it by the Young–Dupré equation.", "method": "r²SCAN+rVV10 with PAW at 450 eV, in the DFT code. The learned potential PET-MAD searched for the face's reconstruction and the film's placing, and DFT relaxed the lowest that it found, with the ceramic's lower half held and the film's outer layers rigid. There is no dipole correction. Each material's crystal and surface energy, and an insulator's band edges, were calculated once beforehand, and aren't among this design's timed runs.", "check_against_measurements": {"summary": "The work of adhesion was compared with published wetting, mostly read at second hand (Harding 1970, Ogino 1973, Li 1992, Gladkikh 2015, and others). Nearly all is of liquid drops, whose works were divided by 0.78, the median ratio of the liquids' measured tensions to the calculated surface energies. On 46 pairs, changes were 0.73 J/m² off, against 0.84 for predicting none, but changes of substrate alone were no better than predicting none, and Fe, Co and Ni on silica came out about 1 J/m² too low. So the least change is supported only for a change of metal. A single contact angle, fitted to all pairs, does better, at 0.60. Pairs that reacted in the laboratory were left out, though some are allowed here, such as Ti on MgO. The angle was not scored, and the height and the barrier are unchecked. Three pairs that were found later, on Y₂O₃ and BaTiO₃, were missed by 0.4 to 0.6 J/m², and leave those figures nearly as they are. Only 16 of the listed crystals were compared, so the rest are unchecked, as are films of Sb, Bi and compounds.", "properties": {"work of adhesion": {"bar": "missed, with an error in a change of 0.73 J/m² where at most 0.45 was allowed, and 73% of signs right where 80% were needed", "least_change_taken_as_resolved": "0.8 J/m²"}}, "failed": {"a work of adhesion's change between two substrates": "an error in a change of 0.68 J/m², against a bar of 0.45 and 0.60 for predicting no change"}}, "known_limit": "The work to part is the strained film's, while the metal's surface energy is the unstrained one. The contact angle, the cap on the work of adhesion and any interface energy therefore mix the two, and may be biased where the strain changes the film's area by over 5%, as it does in this cell. The size of that bias wasn't calculated.", "warnings": ["This face's ending names its highest atoms, or an ionic crystal's highest cation, which needn't make up its whole outer plane.", "A barrier below about 1 eV may be no barrier at all, since r²SCAN's Fermi level stops near its own conduction edge, which lies up to 0.8 eV below HSE06's.", "There is no Hubbard U, and no spin unless the metal is a magnet, so electrons that pass to the oxide's cations are poorly described.", "There is no spin–orbit coupling, which weakens the bonds of metallic bismuth, and lowers the conduction edge of a compound of lead or bismuth.", "The film is perfectly ordered, and none of its elements is let gather at a face. Its contact angle is only formal."], "work_of_adhesion_J_per_m2": 1.0, "work_to_part_J_per_m2": 1.0, "work_to_part_before_sides_relax_J_per_m2": 1.43, "work_to_part_by_PET_MAD_J_per_m2": 0.56, "given_back_as_sides_relax_J_per_m2": {"film": 0.18, "ceramic": 0.24}, "contact_angle_degrees": 107, "metal_surface_energy_J_per_m2": 1.41, "ceramic_surface_energy_mean_of_both_faces_J_per_m2": 1.07, "first_layer_above_highest_ceramic_atom_angstrom": 2.12, "first_layer_to_nearest_ceramic_atom": {"Au–Ti": {"least_angstrom": 2.74, "mean_angstrom": 3.08, "film_atoms": 6, "film_atoms_near_the_least": 4, "near_means_within_angstrom": 0.35}, "Au–O": {"least_angstrom": 2.6, "mean_angstrom": 2.94, "film_atoms": 6, "film_atoms_near_the_least": 2, "near_means_within_angstrom": 0.35}, "Au–Pb": {"least_angstrom": 4.45, "mean_angstrom": 4.72, "film_atoms": 6, "film_atoms_near_the_least": 5, "near_means_within_angstrom": 0.35}, "Cu–Ti": {"least_angstrom": 2.72, "mean_angstrom": 2.92, "film_atoms": 6, "film_atoms_near_the_least": 5, "near_means_within_angstrom": 0.35}, "Cu–O": {"least_angstrom": 2.0, "mean_angstrom": 2.22, "film_atoms": 6, "film_atoms_near_the_least": 5, "near_means_within_angstrom": 0.35}, "Cu–Pb": {"least_angstrom": 3.91, "mean_angstrom": 4.35, "film_atoms": 6, "film_atoms_near_the_least": 2, "near_means_within_angstrom": 0.35}}, "in_the_top_angstrom_of_a_cell_of_the_bare_face": "2 O and 1 Ti", "area_angstrom2": 81.7, "film_principal_strains": [0.0625, -0.0076], "angle_as_laid_between_film_shortest_in_plane_bond_and_face_shortest_repeat_degrees": 31.9, "k_mesh": [3, 3, 1], "electron_barrier_with_HSE06_edges_eV": 0.83, "ceramic_HSE06_gap_on_its_mesh_eV": 2.93, "barrier_range_over_the_middle_atoms_eV": 0.24, "barrier_definition": "The bulk's HSE06 conduction edge, lined up on the electrostatic potential at the slab's middle atoms, less the slab's r²SCAN+rVV10 Fermi level. The range is the span of those atoms' line-ups. That span is between single sites of a thin, relaxed slab, and isn't the mean's error. In 173 test designs the innermost atoms alone moved the mean by at most about 0.25 eV.", "bulk_HSE06_and_r2SCAN_edges_seconds_on_16_CPUs": 9, "crystals": ["PbTiO₃ is indexed in P4mm, with a = 3.874 Å, c = 4.215 Å, as DFT relaxed it. It started from the Crystallography Open Database's entry 2107521, which PET-MAD relaxed first.", "CuAu is indexed in P4/mmm, with a = 2.845 Å, c = 3.533 Å, as DFT relaxed it. It started from the Crystallography Open Database's entry 9004223, which PET-MAD relaxed first."], "structure_relaxed_by_PET_MAD": {"cell_angstrom": [[-7.749, 4.215, 0.0], [-3.874, -8.43, 0.0], [0.0, 0.0, 29.674]], "elements": ["Ti", "Ti", "Ti", "Ti", "Ti", "O", "O", "O", "O", "O", "O", "O", "O", "O", "O", "Pb", "Pb", "Pb", "Pb", "Pb", "O", "O", "O", "O", "O", "Ti", "Ti", "Ti", "Ti", "Ti", "O", "O", "O", "O", "O", "O", "O", "O", "O", "O", "Pb", "Pb", "Pb", "Pb", "Pb", "O", "O", "O", "O", "O", "Ti", "Ti", "Ti", "Ti", "Ti", "O", "O", "O", "O", "O", "O", "O", "O", "O", "O", "Pb", "Pb", "Pb", "Pb", "Pb", "O", "O", "O", "O", "O", "Cu", "Cu", "Cu", "Cu", "Cu", "Cu", "Au", "Au", "Au", "Au", "Au", "Au", "Cu", "Cu", "Cu", "Cu", "Cu", "Cu", "Au", "Au", "Au", "Au", "Au", "Au", "Cu", "Cu", "Cu", "Cu", "Cu", "Cu", "Au", "Au", "Au", "Au", "Au", "Au", "Cu", "Cu", "Cu", "Cu", "Cu", "Cu", "Au", "Au", "Au", "Au", "Au", "Au"], "positions_angstrom": [[-5.861, -6.063, 15.099], [-5.785, -2.115, 15.16], [-9.685, -1.994, 15.06], [-1.939, -2.023, 15.09], [-5.821, 2.556, 15.08], [-2.104, 0.587, 15.104], [-5.621, -3.878, 15.341], [-9.719, -3.775, 15.012], [-1.859, -3.779, 14.97], [-5.8, 0.826, 15.513], [-7.741, -5.69, 15.071], [-7.693, -1.856, 15.433], [-3.805, -5.924, 15.049], [-3.878, -1.652, 15.099], [-7.863, 2.759, 15.381], [-7.741, -4.143, 13.135], [-7.71, 0.023, 13.193], [-3.813, -4.208, 13.278], [-3.895, 0.072, 13.475], [-4.005, -8.31, 13.33], [-5.795, -5.77, 13.207], [-5.905, -1.695, 13.308], [-9.534, -1.638, 13.214], [-1.905, -1.558, 13.234], [-5.924, 2.554, 13.232], [-5.815, -6.156, 11.256], [-5.783, -1.944, 11.251], [-9.674, -1.963, 11.235], [-1.94, -1.927, 11.265], [-5.847, 2.263, 11.246], [-1.95, 0.516, 11.294], [-5.817, -3.709, 11.253], [-9.663, -3.724, 11.275], [-1.898, -3.696, 11.334], [-5.849, 0.497, 11.273], [-7.765, -5.788, 11.306], [-7.733, -1.562, 11.256], [-3.848, -5.808, 11.298], [-3.884, -1.596, 11.305], [-7.759, 2.649, 11.249], [-7.749, -4.238, 9.332], [-7.749, -0.023, 9.332], [-3.874, -4.238, 9.332], [-3.874, -0.023, 9.332], [-7.749, 4.192, 9.332], [-5.812, -5.821, 9.332], [-5.812, -1.606, 9.332], [-9.686, -1.606, 9.332], [-1.937, -1.606, 9.332], [-5.812, 2.609, 9.332], [-5.812, -6.198, 7.343], [-5.812, -1.983, 7.343], [-9.686, -1.983, 7.343], [-1.937, -1.983, 7.343], [-5.812, 2.232, 7.343], [-1.935, 0.454, 7.339], [-5.81, -3.761, 7.339], [-9.684, -3.761, 7.339], [-1.935, -3.761, 7.339], [-5.81, 0.454, 7.339], [-7.748, -5.8, 7.377], [-7.748, -1.585, 7.377], [-3.874, -5.8, 7.377], [-3.874, -1.585, 7.377], [-7.748, 2.63, 7.377], [-7.752, -4.431, 5.5], [-7.752, -0.216, 5.5], [-3.878, -4.431, 5.5], [-3.878, -0.216, 5.5], [-7.752, 3.999, 5.5], [-5.811, -5.811, 5.501], [-5.811, -1.596, 5.501], [-9.686, -1.596, 5.501], [-1.937, -1.596, 5.501], [-5.811, 2.619, 5.501], [-17.269, -2.952, 17.486], [-19.364, -6.555, 17.411], [-14.621, -4.091, 17.458], [-16.76, -8.266, 17.398], [-12.1, -5.379, 17.38], [-14.118, -9.632, 17.688], [-16.921, -5.519, 17.756], [-19.001, -9.766, 17.693], [-14.417, -6.822, 17.736], [-16.343, -10.976, 17.719], [-19.69, -3.933, 17.702], [-21.459, -8.185, 17.709], [-18.286, -4.657, 19.804], [-20.2, -8.934, 19.85], [-15.677, -6.106, 19.911], [-17.644, -10.299, 19.843], [-13.105, -7.523, 19.886], [-15.016, -11.718, 19.842], [-15.982, -3.313, 19.732], [-17.99, -7.469, 19.666], [-13.36, -4.683, 19.709], [-15.426, -8.805, 19.756], [-18.559, -1.865, 19.654], [-20.494, -6.08, 19.791], [-17.062, -2.158, 21.958], [-19.0, -6.374, 21.958], [-14.479, -3.564, 21.958], [-16.417, -7.778, 21.958], [-11.896, -4.968, 21.958], [-13.834, -9.184, 21.958], [-16.739, -4.968, 21.958], [-18.677, -9.184, 21.958], [-14.156, -6.374, 21.958], [-16.094, -10.588, 21.958], [-19.322, -3.564, 21.958], [-21.26, -7.778, 21.958], [-17.824, -3.817, 24.174], [-19.762, -8.032, 24.174], [-15.242, -5.222, 24.174], [-17.179, -9.437, 24.174], [-12.659, -6.627, 24.174], [-14.596, -10.842, 24.174], [-15.564, -2.412, 24.174], [-17.502, -6.627, 24.174], [-12.982, -3.817, 24.174], [-14.919, -8.032, 24.174], [-18.147, -1.007, 24.174], [-20.084, -5.222, 24.174]]}, "structure_relaxed_by_DFT": {"cell_angstrom": [[-7.749, 4.215, 0.0], [-3.874, -8.43, 0.0], [0.0, 0.0, 29.674]], "elements": ["Ti", "Ti", "Ti", "Ti", "Ti", "O", "O", "O", "O", "O", "O", "O", "O", "O", "O", "Pb", "Pb", "Pb", "Pb", "Pb", "O", "O", "O", "O", "O", "Ti", "Ti", "Ti", "Ti", "Ti", "O", "O", "O", "O", "O", "O", "O", "O", "O", "O", "Pb", "Pb", "Pb", "Pb", "Pb", "O", "O", "O", "O", "O", "Ti", "Ti", "Ti", "Ti", "Ti", "O", "O", "O", "O", "O", "O", "O", "O", "O", "O", "Pb", "Pb", "Pb", "Pb", "Pb", "O", "O", "O", "O", "O", "Cu", "Cu", "Cu", "Cu", "Cu", "Cu", "Au", "Au", "Au", "Au", "Au", "Au", "Cu", "Cu", "Cu", "Cu", "Cu", "Cu", "Au", "Au", "Au", "Au", "Au", "Au", "Cu", "Cu", "Cu", "Cu", "Cu", "Cu", "Au", "Au", "Au", "Au", "Au", "Au", "Cu", "Cu", "Cu", "Cu", "Cu", "Cu", "Au", "Au", "Au", "Au", "Au", "Au"], "positions_angstrom": [[-5.876, -6.107, 15.062], [-5.782, -2.146, 15.134], [-9.71, -2.016, 15.039], [-1.953, -2.03, 15.045], [-5.836, 2.539, 15.049], [-2.194, 0.545, 15.234], [-5.631, -3.905, 15.304], [-9.733, -3.781, 14.953], [-1.87, -3.782, 14.938], [-5.794, 0.794, 15.406], [-7.756, -5.684, 15.064], [-7.702, -1.882, 15.333], [-3.837, -5.957, 15.015], [-3.887, -1.72, 14.988], [-7.858, 2.737, 15.332], [-7.754, -4.14, 13.151], [-7.713, 0.004, 13.258], [-3.819, -4.219, 13.273], [-3.923, 0.043, 13.435], [-3.966, -8.339, 13.243], [-5.821, -5.836, 13.2], [-5.913, -1.667, 13.266], [-9.545, -1.615, 13.191], [-1.886, -1.538, 13.204], [-5.927, 2.578, 13.204], [-5.822, -6.168, 11.241], [-5.799, -1.946, 11.255], [-9.672, -1.95, 11.233], [-1.946, -1.933, 11.252], [-5.839, 2.252, 11.229], [-1.944, 0.502, 11.253], [-5.822, -3.717, 11.254], [-9.67, -3.72, 11.286], [-1.914, -3.703, 11.307], [-5.844, 0.488, 11.254], [-7.769, -5.802, 11.285], [-7.74, -1.581, 11.228], [-3.861, -5.823, 11.29], [-3.882, -1.599, 11.295], [-7.756, 2.653, 11.236], [-7.749, -4.238, 9.332], [-7.749, -0.023, 9.332], [-3.874, -4.238, 9.332], [-3.874, -0.023, 9.332], [-7.749, 4.192, 9.332], [-5.812, -5.821, 9.332], [-5.812, -1.606, 9.332], [-9.686, -1.606, 9.332], [-1.937, -1.606, 9.332], [-5.812, 2.609, 9.332], [-5.812, -6.198, 7.343], [-5.812, -1.983, 7.343], [-9.686, -1.983, 7.343], [-1.937, -1.983, 7.343], [-5.812, 2.232, 7.343], [-1.935, 0.454, 7.339], [-5.81, -3.761, 7.339], [-9.684, -3.761, 7.339], [-1.935, -3.761, 7.339], [-5.81, 0.454, 7.339], [-7.748, -5.8, 7.377], [-7.748, -1.585, 7.377], [-3.874, -5.8, 7.377], [-3.874, -1.585, 7.377], [-7.748, 2.63, 7.377], [-7.752, -4.431, 5.5], [-7.752, -0.216, 5.5], [-3.878, -4.431, 5.5], [-3.878, -0.216, 5.5], [-7.752, 3.999, 5.5], [-5.811, -5.811, 5.501], [-5.811, -1.596, 5.501], [-9.686, -1.596, 5.501], [-1.937, -1.596, 5.501], [-5.811, 2.619, 5.501], [-17.216, -3.076, 17.369], [-19.438, -6.518, 17.301], [-14.597, -4.131, 17.233], [-16.731, -8.344, 17.328], [-12.091, -5.405, 17.308], [-14.143, -9.609, 17.605], [-16.945, -5.607, 17.728], [-19.018, -9.78, 17.64], [-14.422, -6.854, 17.702], [-16.343, -11.017, 17.725], [-19.68, -3.938, 17.686], [-21.472, -8.19, 17.657], [-18.308, -4.723, 19.77], [-20.234, -9.032, 19.8], [-15.716, -6.203, 19.876], [-17.701, -10.372, 19.805], [-13.15, -7.614, 19.849], [-15.045, -11.829, 19.819], [-15.992, -3.399, 19.608], [-18.049, -7.536, 19.554], [-13.413, -4.727, 19.59], [-15.478, -8.87, 19.674], [-18.581, -1.926, 19.548], [-20.528, -6.133, 19.689], [-17.039, -2.133, 21.864], [-18.977, -6.348, 21.864], [-14.456, -3.538, 21.864], [-16.394, -7.753, 21.864], [-11.874, -4.943, 21.864], [-13.811, -9.158, 21.864], [-16.716, -4.943, 21.864], [-18.654, -9.158, 21.864], [-14.134, -6.348, 21.864], [-16.071, -10.563, 21.864], [-19.299, -3.538, 21.864], [-21.237, -7.753, 21.864], [-17.802, -3.791, 24.08], [-19.739, -8.006, 24.08], [-15.219, -5.196, 24.08], [-17.156, -9.411, 24.08], [-12.636, -6.601, 24.08], [-14.573, -10.816, 24.08], [-15.542, -2.386, 24.08], [-17.479, -6.601, 24.08], [-12.959, -3.791, 24.08], [-14.896, -8.006, 24.08], [-18.124, -0.981, 24.08], [-20.062, -5.196, 24.08]]}, "run_times": ["search of a film's placings with PET-MAD (123 atoms): 228 s on 16 vCPUs (AMD EPYC).", "r²SCAN+rVV10 relaxation of a slab, 5 runs (48 to 123 atoms): 64 to 686 s each on 16 vCPUs (AMD EPYC).", "r²SCAN+rVV10 levels of a slab (123 atoms): 179 s on 16 vCPUs (AMD EPYC)."]}